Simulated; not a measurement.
{"formula": "Zr5Al3C", "space_group": "P6_3/mcm", "property": "vacancy", "of": {"defect": "C vacancy", "charge": 0}, "method": {"name": "r²SCAN supercell, relaxed in a fixed cell", "program": "dft", "known_error": "In 25 pure metals the vacancy's energy was 0.3 eV from the measured one on average and up to 1.1 eV off; no alloy or metallic compound was checked, and of magnetic compounds only two oxides, whose O vacancies were 0.3 and 0.9 eV too high."}, "notes": ["It is in a supercell of 54 atoms that repeats every 10.0 Å.", "In the compound the chemical potential of C is at most its element's, and wherever it is lower, the vacancy costs less by as much."], "caution": "Some of these results are doubtful; see the notes after them.", "values": {"formation_energy_with_its_atom_put_in_its_element_eV": 1.28, "the_same_with_no_atom_moved_eV": 1.79, "element_as": "graphite (space group P6_3/mmc)", "change_of_net_moment_muB": 0.0}, "structure": {"cell": {"a": 8.317, "c": 5.628}, "sites": [["Zr", "4d", "1/3", "2/3", 0], ["Zr", "6g", 0.223, 0, 0.25], ["Al", "6g", 0.5992, 0, 0.25], ["C", "2b", 0, 0, 0]], "relaxed_in": "r²SCAN", "starting_structure": "a calculated one from the Materials Project"}, "ground_state": {"method": "r²SCAN", "program": "dft", "energy_above_hull_meV_per_atom": 61, "magnetic_order": "none"}, "notes_on_the_results": {"notes": ["Relaxing moves the nearest atoms: 6 Zr by 0.09 Å outwards on average.", "A learned potential (PET-OMat) finds the crystal itself ready to distort, which may be its own error, so DFT started from the undistorted crystal. Other minima weren't looked for, and one may be lower."]}, "run_times": {"this_property": ["The learned potential PET-OMat, relaxations of a supercell with a vacancy (53 atoms, 1 defect position): 36 s on 16 vCPUs (Intel Xeon).", "r²SCAN relaxation in a fixed cell, 2 runs (3×3×3 k-mesh): 18 s (54 atoms, 5 steps) and 20 s (53 atoms, 6 steps) on 16 vCPUs (AMD EPYC).", "r²SCAN single point, 5 runs: from 15 s (53 atoms, 3×3×3 k-mesh) to 57 s (18 atoms, 525 k-points) on 16 vCPUs (AMD EPYC), summing to 2.7 min.", "r²SCAN single point (18 atoms, 81 k-points): 11 s on 4 vCPUs (AMD EPYC).", "Together these used 64 vCPU-minutes.", "Its runs, timed or not, include those on the perfect crystal, but not any shared ones behind its element's energy."]}}